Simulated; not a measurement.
{"formula": "ScCo2GeC", "space_group": "Cmcm", "property": "Bader charges", "method": {"name": "r²SCAN, with Bader's analysis of the density", "program": "our DFT code", "known_error": "In our tests on over 100 crystals, our DFT code's and VASP's mean charges of an element differed by 0.01 e in the median, and by about 0.3 e at most, in perchlorates, where our DFT code's match a calculation with all the electrons."}, "notes": ["A Bader charge is not an oxidation state: in a salt it's usually smaller, and in an alloy it also counts how the atoms share the space.", "Our own script averages the atoms' charges, and gives any maximum of the density on a bond between two like atoms of a non-metal or metalloid to those atoms.", "Electrons between the atoms, as in an electride, count as an atom's unless the density has a maximum there.", "The remaining notes are on the crystal's structure and ground state.", "r²SCAN puts the magnetic metals Cr, Fe and Co too low in energy beside many of their compounds, so one that has been made can seem unstable, most of all where that element is among its competing phases."], "values": {"mean_charges_e": {"Sc": 1.73, "Co": -0.07, "Ge": -0.3, "C": -1.28}, "mean_basin_volumes_Å3": {"Sc": 10.3, "Co": 12.1, "Ge": 15.6, "C": 12.4}}, "structure": {"cell": {"a": 3.566, "b": 10.477, "c": 6.678}, "sites": [["Sc", "4c", 0, 0.4582, 0.25], ["Co", "8f", 0, 0.1596, 0.0545], ["Ge", "4c", 0, 0.734, 0.25], ["C", "4a", 0, 0, 0]], "relaxed_in": "r²SCAN", "starting_structure": "a calculated one, made by putting other elements into a structure from the Materials Project or the Crystallography Open Database and relaxing it with the learned potential PET-OMat"}, "ground_state": {"method": "r²SCAN", "program": "our DFT code", "energy_above_hull_meV_per_atom": 20, "magnetic_order": "none"}, "run_times": {"this_property": ["Our DFT code, r²SCAN single point with Bader charges (10 atoms, 750 k-points): 53 s on 4 vCPUs (AMD EPYC)."]}}